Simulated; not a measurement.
{"formula": "Na2YMnSe4", "space_group": "P2/m", "property": "relaxed structure and formation energy", "method": {"name": "r²SCAN", "program": "dft", "known_error": "On magnetic metals in our tests, it missed measured formation enthalpies by 0.08 eV per atom and volumes by 2% on average. Its competing phases and elements may have used any of our builds. Put on one zero, their energies agreed within 0.13 meV per atom in nine of ten, but about one magnetic run in fifty ended in another state."}, "notes": ["A learned potential took the relaxation's first steps, and DFT finished it. No distortion of lower symmetry was looked for, except any that an order of spins or orbitals brings, so the crystal may be unstable against one.", "The hull is built from a list of measured and predicted phases of these elements, in the same method. Most of those were relaxed by a learned potential and then loosely by DFT, which in a few left the potential's cell as it was.", "In our tests the cohesive energies of 22 transition metals missed by 0.4 eV per atom on average, and a compound carries its elements' errors in proportion.", "The states at the Fermi level are averaged over about 0.1 eV.", "A label such as Na1 counts that element's sites, in the structure's order.", "Our list of phases has no other structure of this formula, so none was compared.", "Without a U, r²SCAN can turn an insulating sulfide or selenide with moments into a metal, as r²SCAN did GaV₄S₈ in our tests, though most such metals had no gap in HSE06 either.", "r²SCAN can give a metal moments that are too large, or that the real one lacks, and can choose the wrong order."], "structure": {"cell": {"a": 6.832, "b": 4.004, "c": 7.284, "beta": 108.18}, "sites": [["Na", "1a", 0, 0, 0], ["Na", "1e", 0.5, 0.5, 0], ["Y", "1f", 0, 0.5, 0.5], ["Mn", "1g", 0.5, 0, 0.5], ["Se", "2m", 0.2629, 0, 0.7233], ["Se", "2n", 0.2761, 0.5, 0.2818]], "relaxed_in": "r²SCAN", "before_relaxation": {"source": "a calculated one from the Alexandria database", "space_group": "P2/m", "cell": {"a": 6.843, "b": 4.015, "c": 7.363, "beta": 108.1}, "sites": [["Na", "1a", 0, 0, 0], ["Na", "1e", 0.5, 0.5, 0], ["Y", "1f", 0, 0.5, 0.5], ["Mn", "1g", 0.5, 0, 0.5], ["Se", "2m", 0.2649, 0, 0.7208], ["Se", "2n", 0.2792, 0.5, 0.2851]]}}, "values": {"formation_energy_eV_per_atom": -1.455, "energy_above_hull_meV_per_atom": 47, "cohesive_energy_eV_per_atom": 3.91, "band_gap_eV": 0.0, "states_at_fermi_level_per_eV_per_atom": 0.22, "unenhanced_sommerfeld_coefficient_mJ_per_K2_per_mol_of_atoms": 0.53, "density_g_per_cm3": 4.44, "volume_Å3_per_atom": 23.66, "magnetic_order": "ferromagnetic", "kind_of_order_is_decided_in_this_method": true, "net_moment_μB_per_formula_unit": 4.0, "dimensions_of_bonding": 3, "is_polar": false, "nearest_neighbours_Å": {"Mn–Se": 2.63, "Y–Se": 2.82, "Na–Se": 2.92}, "neighbours": {"Na1": "6 Se (4 at 3.06 and 2 at 3.09 Å) [NaSe₆ octahedron, angles 82 to 98°]", "Na2": "6 Se (2 at 2.92 and 4 at 2.94 Å) [NaSe₆ octahedron, angles 79 to 101°]", "Y": "6 Se (2 at 2.82 and 4 at 2.84 Å) [YSe₆ octahedron, angles 85 to 95°]", "Mn": "6 Se (2 at 2.63 and 4 at 2.71 Å) [MnSe₆ octahedron, angles 85 to 95°]", "Se1": "1 Mn at 2.63 Å, 2 Y at 2.84 Å and 3 Na (2 at 2.94 and 1 at 3.09 Å)", "Se2": "2 Mn at 2.71 Å, 1 Y at 2.82 Å and 3 Na (1 at 2.92 and 2 at 3.06 Å)"}, "shortest_distances_of_other_pairs_Å": {"Na–Na": 3.96, "Y–Mn": 3.96}, "lowest_mixture_of_other_formulas": [{"formula": "NaMnSe2", "space_group": "R-3m", "share_of_atoms": 0.5, "formation_energy_eV_per_atom": -1.007, "structure_is_by_analogy": true}, {"formula": "NaYSe2", "space_group": "R-3m", "share_of_atoms": 0.5, "formation_energy_eV_per_atom": -1.995, "structure_is_from": "the Materials Project"}], "energy_above_that_mixture_meV_per_atom": 47}, "notes_on_the_results": {"notes": ["Through its 6 Se, Na1 shares edges with 6 Na, 4 Y and 2 Mn, and corners with 6 Mn. Through its 6 Se, Na2 shares edges with 6 Na, 2 Y and 4 Mn, and corners with 6 Y. Through its 6 Se, Y shares edges with 6 Na, 2 Y and 4 Mn, and corners with 6 Na. Through its 6 Se, Mn shares edges with 6 Na, 4 Y and 2 Mn, and corners with 6 Na.", "The formation energy is relative to bcc Na, hcp Y (ferromagnetic in r²SCAN, unlike the real metal; the moments lower that metal by about 40 meV per Y atom), antiferromagnetic δ-Mn (lower in r²SCAN than its usual form) and trigonal Se.", "It has no gap, as the valence and conduction bands overlap, by at least 0.47 eV."]}, "run_times": {"relaxation_and_ground_state": ["The learned potential PET-OMat, first guess at the structure, which DFT may not use (8 atoms): 11 s on 4 vCPUs (AMD EPYC).", "r²SCAN single point, 4 runs (8 atoms, spin-polarised): from 18 s (54 k-points) to 26 s (192 k-points, light settings) on 4 vCPUs (Intel Xeon), summing to 91 s.", "r²SCAN single point, 16 runs (spin-polarised): from 8 s (8 atoms, 210 k-points, light settings) to 72 s (32 atoms, 120 k-points) on 16 vCPUs (Intel Xeon), summing to 5.8 min.", "r²SCAN relaxation, 2 runs (spin-polarised): 36 s (8 atoms, 200 k-points, 6 steps) and 66 s (16 atoms, 240 k-points, 4 steps) on 16 vCPUs (Intel Xeon).", "r²SCAN single point with band energies, 3 runs (8 atoms, 480 k-points, spin-polarised): from 22 s (bands at 333 k-points) to 27 s (bands at 22 k-points) on 16 vCPUs (Intel Xeon), summing to 73 s.", "Together these used 2.4 vCPU-hours."]}}